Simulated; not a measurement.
{"formula": "LiTiO(PO4)", "space_group": "Pnma", "property": "Seebeck coefficient against doping and temperature", "of": {"carriers": "holes"}, "method": {"name": "Boltzmann equation at a constant relaxation time, on r²SCAN's bands with spin–orbit coupling", "program": "The DFT code and BoltzTraP2 26.3.1", "known_error": "In our only tests with gaps over 1 eV in r²SCAN, on three oxides and TiCoSb, whose gaps reach 2.2 eV, it fell short of all 14 measured coefficients, typically by a third."}, "notes": ["BoltzTraP2 interpolated the bands from 103 k-points that symmetry leaves distinct, and misses further points near the edges by about 1 meV.", "Each mass is that of one parabolic band with as many holes and the same conductivity or Seebeck coefficient.", "The values without an axis are for grains of all orientations side by side.", "While one sign of carrier conducts, the coefficient depends on how the relaxation time changes with energy, and not on its length. The second set of values has scattering in proportion to the density of states, which in doped crystals missed measurements by more, nearly always falling short, and sometimes had the wrong sign.", "Doping only moves the Fermi level in the static crystal's bands, which is crude at 10²¹ per cm³. Phonon drag and polarons are left out, and whether the crystal can be so doped or so heated isn't calculated.", "The remaining notes are on the crystal's structure and ground state.", "In a wide-gap oxide of Ti, V, Nb, Ta, Mo or W, the gap in r²SCAN is typically 0 to 15% below the measured edge of absorption, by our tests."], "caution": "Some of these results are doubtful; see the notes after them.", "values": {"net_doping_per_cm3": [1e+18, 1e+19, 1e+20, 1e+21], "seebeck_coefficient_microvolt_per_K": {"300 K": [694, 496, 300, 119], "600 K": [763, 565, 367, 172], "900 K": [798, 600, 401, 204]}, "seebeck_coefficient_with_scattering_by_density_of_states_microvolt_per_K": {"300 K": [639, 442, 248, 85], "600 K": [727, 529, 332, 144], "900 K": [769, 571, 373, 178]}, "seebeck_coefficient_by_axis_microvolt_per_K": {"a": {"300 K": [688, 490, 293, 105], "600 K": [755, 557, 359, 165], "900 K": [805, 607, 409, 216]}, "b": {"300 K": [701, 502, 306, 126], "600 K": [766, 568, 370, 173], "900 K": [795, 596, 398, 198]}, "c": {"300 K": [681, 483, 286, 109], "600 K": [761, 562, 365, 174], "900 K": [802, 604, 406, 211]}}, "conductivity_over_relaxation_time_1e18_per_ohm_m_s": {"300 K": [0.0098, 0.098, 0.97, 8.5], "600 K": [0.0077, 0.077, 0.76, 6.9], "900 K": [0.0061, 0.061, 0.6, 5.6]}, "conductivity_over_relaxation_time_by_axis_1e18_per_ohm_m_s": {"a": {"300 K": [0.0047, 0.047, 0.47, 4.0], "600 K": [0.0034, 0.034, 0.34, 3.0], "900 K": [0.0027, 0.027, 0.27, 2.5]}, "b": {"300 K": [0.018, 0.18, 1.7, 16], "600 K": [0.014, 0.14, 1.4, 13], "900 K": [0.011, 0.11, 1.1, 11]}, "c": {"300 K": [0.0071, 0.071, 0.69, 5.6], "600 K": [0.0052, 0.052, 0.51, 4.5], "900 K": [0.0041, 0.041, 0.41, 3.8]}}, "fermi_level_below_the_valence_band_top_eV": {"300 K": [-0.15, -0.09, -0.03, 0.06], "600 K": [-0.35, -0.23, -0.11, 0.02], "900 K": [-0.57, -0.4, -0.22, -0.02]}, "conductivity_mass_in_electron_masses": {"300 K": [2.9, 2.9, 2.9, 3.3], "600 K": [3.7, 3.7, 3.7, 4.1], "900 K": [4.6, 4.6, 4.7, 5.0]}, "seebeck_mass_in_electron_masses": {"300 K": [4.7, 4.7, 4.7, 4.5], "600 K": [4.0, 4.0, 4.0, 3.7], "900 K": [3.5, 3.5, 3.5, 3.3]}, "highest_power_factor_over_relaxation_time_1e10_W_per_m_K2_s": {"300 K": 13, "600 K": 21, "900 K": 23}, "doping_at_that_power_factor_per_cm3": {"300 K": 5e+20, "600 K": 9e+20, "900 K": 1e+21}, "seebeck_coefficient_at_that_power_factor_microvolt_per_K": {"300 K": 164, "600 K": 185, "900 K": 204}, "gap_of_these_bands_eV": 3.66}, "structure": {"cell": {"a": 7.377, "b": 6.385, "c": 7.244}, "sites": [["Li", "4a", 0, 0, 0], ["Ti", "4c", 0.1654, 0.25, 0.2796], ["P", "4c", 0.374, 0.25, 0.8714], ["O", "4c", 0.0489, 0.25, 0.5141], ["O", "4c", 0.206, 0.25, 0.9984], ["O", "4c", 0.3889, 0.25, 0.3456], ["O", "8d", 0.1282, 0.5563, 0.2464]], "relaxed_in": "r²SCAN", "starting_structure": "a measured one from the Crystallography Open Database"}, "ground_state": {"method": "r²SCAN", "program": "dft", "energy_above_hull_meV_per_atom": 0, "magnetic_order": "none"}, "notes_on_the_results": {"notes": ["The bands have a gap of 3.66 eV, against a gap of 3.66 eV without spin–orbit coupling.", "Within 0.3 eV of their top, the valence bands have maxima at the zone-boundary point k = (0, 0, 0.5) (one valley, shared by 2 bands). Here k is in the reciprocal axes of the conventional cell. Valleys with a barrier of under 15 meV between them count as one.", "The highest power factor is sought among the dopings of 10¹⁷ to 10²¹ per cm³ that give the coefficient the carriers' own sign, and leave the Fermi level within 0.5 eV of the gap. At 900 K it is still rising at one of those limits."]}, "run_times": {"this_property": ["r²SCAN+SOC single point with band energies, 4 runs (32 atoms, 36 k-points): from 38 s (bands at 30 k-points) to 1.7 min (bands at 109 k-points) on 16 vCPUs (Intel Xeon), summing to 4.7 min.", "BoltzTraP2, band interpolation and Boltzmann transport (32 atoms, 28 bands, 103 irreducible k-points): 6 s on 4 vCPUs (AMD EPYC).", "BoltzTraP2, band interpolation and search for valleys (32 atoms, 28 bands, 103 irreducible k-points): 2 s on 4 vCPUs (AMD EPYC).", "Together these used 76 vCPU-minutes."]}}